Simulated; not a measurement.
{"formula": "MnRuRh4", "space_group": "P4/mmm", "property": "magnetocrystalline anisotropy and orbital moments", "method": {"name": "r²SCAN with spin–orbit coupling, in the projected form, by second variation, summed by tetrahedra", "program": "dft", "known_error": "On 20 ferromagnetic metals in our tests, given their measured structures and orders, it had the measured easy direction for 16 and the anisotropy constant within a factor of two for 10, but another order can reverse its sign. r²SCAN has no unique form for spins that can tilt. On 60 random magnets with small cells, in the DFT code but with smearing, older PAW data and coarser k-meshes, the spin–orbit part in its multicollinear form, which we trust less, differed from the projected form's by a median of 21%, and had the other sign for 6. In the projected form, second variation came within 10% of self-consistent runs for 56 of the 58 of those that had both."}, "notes": ["In the calculated order, spins are opposed in all of the Mn–Mn pairs at 2.69 Å and in none at 3.81 Å. The real crystal's pattern can be another.", "The anisotropy is for 0 K, and includes the dipolar energy. We haven't tested the orbital moments against measurements.", "An element's sites are numbered as they come in the structure.", "The remaining notes are on the crystal's structure and ground state.", "r²SCAN can give a metal moments that are too large, or that the real one lacks, and can choose the wrong order."], "values": {"anisotropy_constant_MJ_per_m3": 0.44, "anisotropy_energy_meV_per_magnetic_atom": 0.22, "easy_axis": "c", "direction_is_clear_of_the_k_point_error": true, "orbital_moments_μB": {"spins along c": {"Mn": 0.021, "Rh1": 0.003}, "spins along a": {"Mn": 0.03, "Rh1": 0.006}}}, "structure": {"cell": {"a": 2.694, "c": 11.24}, "sites": [["Mn", "1a", 0, 0, 0], ["Ru", "1d", 0.5, 0.5, 0.5], ["Rh", "2g", 0, 0, 0.3346], ["Rh", "2h", 0.5, 0.5, 0.1614]], "relaxed_in": "r²SCAN", "starting_structure": "a calculated one from the Alexandria database"}, "ground_state": {"method": "r²SCAN", "program": "dft", "energy_above_hull_meV_per_atom": 33, "magnetic_order": "antiferromagnetic"}, "notes_on_the_results": {"notes": ["Spin–orbit coupling is added to the collinear state by second variation. In r²SCAN the spin moments within atomic spheres are Mn ±3.53, Rh1 ±0.04 μB.", "The easy axis is c. Spins at right angles to it, along a, cost 0.224 meV per magnetic atom more, so K = 0.44 MJ/m³, to within about 0.04 from the k-points and how they are summed.", "In meV per magnetic atom, the energy along a less that along c is made of +0.138 from spin–orbit coupling in second variation with smearing, +0.015 from removing the smearing and +0.071 from the dipolar fields between the atoms (without a sample's shape). Half the change in each element's spin–orbit energy is Mn −0.072, Ru +0.021, Rh +0.211. That splits what two elements cause together equally between them, and would add up to the first part if second order were exact.", "Orbital moments are means over a site's atoms, projected on orthogonalised (Löwdin) atomic orbitals, in second variation, and positive where parallel to the atom's spin.", "The dipolar part is summed over the spin density of the run without spin–orbit coupling. It leaves out each atom's field on itself, taking an atom to be all the points that lie nearest to it. With touching spheres as the atoms, it would be +0.070 meV per magnetic atom, in place of +0.071.", "In its projected form, r²SCAN sees the spin density only along the direction that is being tested, so a tilt of the spins away from that direction has no exchange field.", "The finest k-mesh has 968 points. The directions' energies are summed on it by tetrahedra, which have no smearing but converge more slowly with the k-mesh. The density, the spin and orbital moments and the elements' shares have a Gaussian smearing of 0.1 eV. The PAW data and the cutoff, of 528 eV, are the defaults of the DFT code."]}, "run_times": {"this_property": ["r²SCAN single point (24 atoms, 121 k-points, spin-polarised): 73 s on 8 vCPUs (Intel Xeon).", "NumPy and SciPy, dipolar sum over the spin density: 19 s on 8 vCPUs (Intel Xeon).", "r²SCAN single point with force-theorem magnetic anisotropy, continued from the converged state, 2 runs (24 atoms, 121 k-points, spin-polarised): 4.4 min and 13 min (968-point k-mesh for the non-self-consistent bands) on 8 vCPUs (Intel Xeon).", "Together these used 2.5 vCPU-hours."]}}